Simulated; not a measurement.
{"subject": "a clean grain boundary", "material": "Nb (bcc)", "boundary": "Σ11 (113)[1-10] symmetric tilt boundary", "method": "Plane-wave PAW DFT in our DFT code, at 0 K, without vibrations or spin–orbit coupling. The cell is a periodic bicrystal of 50 atoms, with two equivalent boundaries about 13 Å apart. r²SCAN relaxed its atoms (to 0.01 eV/Å, from a shaken start in place of the program's test for saddles) and its third vector, with the other two held at r²SCAN's bulk lattice. The boundary's energy is the bicrystal's excess over the perfect crystal, on the same k-points in the plane. The work of separation is the energy to part one boundary into two faces in the same repeat, so it has no plastic work and no larger reconstruction. The faces are as the cut leaves them, and may keep part of the boundary. r²SCAN relaxed the faces on a coarser mesh, and their energy is on the bicrystal's. The values in PBEsol and RPBE are single points on r²SCAN's structures, scaled evenly to each method's own bulk volume. The bicrystal's mesh has 90 k-points, a Gaussian smearing of 0.15 eV is extrapolated to none, and the smooth cutoff's middle is 450 eV in r²SCAN, 450 eV in PBEsol and 450 eV in RPBE. The search for lower electronic states was on for these energies.", "search": "Potentials only proposed the structures. 2,037 trials, many with annealing, varied the grains' slide and the boundary's number of atoms, in repeats of up to 2 coincidence cells. Most ran on the learned potential NEP89, and the learned potential PET-MAD ranked the best. The first two searches, which were independent, ended on the same energy. r²SCAN relaxed 3 candidates, and this is the lowest that ended soundly, or the simplest within 0.003 J/m² plus 0.7% of it. The cut is the weakest that the potential found among 34 flat and wavy ones.", "lab_check": "This sort missed its lab check, of clean boundaries in metals. The median of three of our higher-energy boundaries stood for a polycrystal. The energies were measured hot, and ours are at 0 K. Works of separation are unchecked.", "our_tests": "These are of samples from all our crystals. Of 62 boundaries searched again, about three times as long and from other seeds, 4 fell by 3 to 5% in energy and no other by over 1%. In 30, grains 1.7 times as thick changed the energy by 1.3% on average (at most 6.5%), and the excess volume by 0.03 Å (10% of its mean). Relaxing 13 again, with no symmetry and the program's own tolerances and test for saddles, left 12 within 0.5%, while one grain of the other transformed. On six, VASP's r²SCAN was within 3% of our DFT code's in the work of separation, and in the energy within 4%, or 0.003 J/m² for a twin of 0.02.", "geometry": {"relation": "The upper grain is the lower one turned by 180° about the boundary's normal.", "disorientation_deg": 50.5, "lower_grain's_directions": {"x": "[1-10]", "y": "[33-2]"}, "r²SCAN_lattice_constants_A": [3.303, 3.303, 3.303], "in_series": ["symmetric tilt about [1-10], at 50.5° (the tilt angle, which is 0° on (001))", "symmetric tilt about [11-2], at 63.0° (the tilt angle, which is 0° on (1-10))", "the misorientation of the (113) twin, on other planes through [1-10], at 0.0° (the plane's inclination to (113))"]}, "boundary_energy_J_m2": {"r²SCAN": 1.134, "PBEsol": 1.176, "RPBE": 1.078}, "work_of_separation_J_m2": {"r²SCAN": 3.99, "PBEsol": 4.22, "RPBE": 3.41}, "agreement": "The methods agree on the sign of the boundary's energy, and span 9% of r²SCAN's value. The methods agree on the sign of the work of separation, and span 20% of r²SCAN's value.", "r²SCAN_plain_faces": {"about": "r²SCAN relaxed the perfect crystal's slab, 14 Å thick or more and in its smallest repeat, at the flat cut on this plane that the potential found weakest. Where the grains' planes differ, it's the mean of their two slabs. The work to those faces is the work of that cleaving less the boundary's energy.", "work_of_cleaving_the_perfect_crystal_J_m2": 5.12, "work_of_separation_to_those_faces_J_m2": 3.99}, "r²SCAN_form": {"about": "A bond joins atoms within 3.99 Å. An atom is disturbed if its nearest shells, of twelve or more atoms, lie, as a root mean square, over a tenth of the shortest bond from their places in either grain. A hole's radius is the distance from its middle to the nearest nucleus. Counts are for one boundary.", "excess_volume_A3_per_A2": 0.16, "repeat_in_coincidence_cells": 1, "repeat's_area_A2": 36.2, "the_boundary's_plane_is": "a mirror", "disturbed_atoms_per_nm2": 24.9, "net_bonds_missing_per_nm2": 8.3, "bonds_cut_in_separation_per_nm2": 52.5, "shortest_distances_A": {"bicrystal": {"Nb–Nb": 2.55}, "bulk": {"Nb–Nb": 2.86}}, "roomiest_hole's_radius_A": {"bicrystal": 2.32, "bulk": 1.85}}, "r²SCAN_sites": {"about": "The 10 most disturbed of the boundary's unlike sites, and then the bulk's.", "columns": ["element", "height_over_the_boundary_A", "in_each_repeat", "bonds", "shortest_bond_A", "mean_bond_A", "voronoi_volume_A3", "bader_charge_e"], "rows": [["Nb", 0.0, 1, 11, 2.55, 2.88, 16.9, -0.39], ["Nb", 0.0, 1, 17, 2.78, 3.31, 22.3, 0.4], ["Nb", 0.0, 1, 14, 2.78, 3.09, 18.8, -0.01], ["Nb", 1.36, 2, 13, 2.68, 3.01, 17.7, -0.01], ["Nb", 1.49, 2, 13, 2.78, 3.06, 18.9, -0.05], ["Nb", 2.13, 2, 13, 2.55, 3.04, 18.5, -0.07], ["Nb", 3.63, 2, 14, 2.68, 3.08, 17.9, -0.07], ["Nb", 2.91, 2, 14, 2.82, 3.08, 18.7, 0.06], ["Nb", 2.68, 2, 14, 2.77, 3.04, 17.7, 0.04], ["Nb", 4.11, 2, 14, 2.8, 3.04, 17.9, 0.04], ["Nb", "bulk", null, 14, 2.86, 3.05, 18.0, 0.0]]}, "r²SCAN_other_forms": [{"repeat_in_coincidence_cells": 1, "boundary_energy_J_m2": 1.17, "excess_volume_A3_per_A2": 0.12}, {"repeat_in_coincidence_cells": 2, "boundary_energy_J_m2": 1.182, "excess_volume_A3_per_A2": 0.18}], "r²SCAN_structure": {"about": "The relaxed bicrystal, in Cartesian Å. One boundary lies at z = 12.61, and the other at about 0.", "cell": [[4.672, 0.0, 0.0], [-2.336, 7.747, 0.0], [0.0, 0.0, 25.222]], "atoms": ["Nb 0.00 1.52 0.00", "Nb 0.00 4.29 0.00", "Nb 0.00 7.17 0.00", "Nb 2.34 6.35 1.36", "Nb 2.34 3.52 1.49", "Nb 2.34 0.82 2.13", "Nb 0.00 5.64 2.68", "Nb 0.00 2.83 2.91", "Nb 0.00 0.04 3.63", "Nb 2.34 4.93 4.11", "Nb 2.34 2.15 4.48", "Nb 0.00 7.06 5.12", "Nb 0.00 4.23 5.58", "Nb 0.00 1.43 5.99", "Nb 2.34 6.32 6.63", "Nb 2.34 3.52 7.03", "Nb 2.34 0.69 7.49", "Nb 0.00 5.59 8.13", "Nb 0.00 2.81 8.51", "Nb 2.34 7.70 8.98", "Nb 2.34 4.92 9.70", "Nb 2.34 2.11 9.94", "Nb 0.00 6.93 10.48", "Nb 0.00 4.23 11.12", "Nb 0.00 1.40 11.25", "Nb 2.34 6.23 12.61", "Nb 2.34 3.45 12.61", "Nb 2.34 0.58 12.61", "Nb 0.00 1.40 13.98", "Nb 0.00 4.23 14.10", "Nb 0.00 6.93 14.74", "Nb 2.34 2.11 15.29", "Nb 2.34 4.92 15.52", "Nb 2.34 7.70 16.24", "Nb 0.00 2.81 16.72", "Nb 0.00 5.59 17.09", "Nb 2.34 0.69 17.73", "Nb 2.34 3.52 18.19", "Nb 2.34 6.32 18.60", "Nb 0.00 1.43 19.24", "Nb 0.00 4.23 19.64", "Nb 0.00 7.06 20.11", "Nb 2.34 2.15 20.74", "Nb 2.34 4.93 21.12", "Nb 0.00 0.04 21.59", "Nb 0.00 2.83 22.31", "Nb 0.00 5.64 22.55", "Nb 2.34 0.82 23.09", "Nb 2.34 3.52 23.73", "Nb 2.34 6.35 23.86"]}, "run_times": ["search for the boundary's low forms, on the learned potential NEP89 (in LAMMPS) and the learned potential PET-MAD, 2 runs: 442 to 734 s each on 16 vCPUs (AMD EPYC).", "r²SCAN relaxation of the bulk, in our DFT code (1 atoms): 16 s on 16 vCPUs (AMD EPYC).", "r²SCAN relaxation of one form of the boundary, with single points of it and of the perfect crystal, in our DFT code, 3 runs (50 to 98 atoms): 316 to 1,149 s each on 16 vCPUs (AMD EPYC 9755, Intel Xeon Platinum 8488C).", "r²SCAN single points of the bicrystal and the perfect crystal, in our DFT code, 3 runs (50 to 98 atoms): 441 to 2,514 s each on 16 vCPUs (AMD EPYC, Intel Xeon).", "search for the weakest cut, on the learned potential PET-MAD (50 atoms): 50 s on 16 vCPUs (AMD EPYC).", "r²SCAN relaxation and single point of the cleaved cell, in our DFT code, 2 runs (29 to 50 atoms): 305 to 1,410 s each on 16 vCPUs (AMD EPYC, Intel Xeon).", "PBEsol relaxation of the bulk, in our DFT code (1 atoms): 12 s on 16 vCPUs (AMD EPYC).", "PBEsol single points of the bicrystal and the perfect crystal, in our DFT code (50 atoms): 244 s on 16 vCPUs (Intel Xeon).", "PBEsol single point of the cleaved cell, in our DFT code (50 atoms): 336 s on 16 vCPUs (AMD EPYC).", "RPBE relaxation of the bulk, in our DFT code (1 atoms): 12 s on 16 vCPUs (AMD EPYC).", "RPBE single points of the bicrystal and the perfect crystal, in our DFT code (50 atoms): 207 s on 16 vCPUs (Intel Xeon).", "RPBE single point of the cleaved cell, in our DFT code (50 atoms): 330 s on 16 vCPUs (Intel Xeon).", "search for the perfect crystal's weakest flat cut, on the learned potential PET-MAD (29 atoms): 29 s on 8 vCPUs (AMD EPYC)."]}